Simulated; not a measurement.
{"formula": "CsTlGeBr4", "space_group": "I4mm", "property": "orbital make-up of the electronic states", "method": {"name": "r²SCAN+rVV10, with Löwdin's projections of the states", "program": "our DFT code", "known_error": "In our tests on 61 crystals, our DFT code and VASP agreed within 0.05 eV on a centre and 1 point on a share nine times in ten, but another choice of orbitals often changes a share by 10 to 60% of itself, and typically moves a centre by 0.1 eV, or by 0.3 for an early metal's d and 0.7 for a metal's p."}, "notes": ["Our DFT code projects the states on free atoms' orbitals, made orthogonal by Löwdin's method, and our own script averages over energy, so counts and shares are approximate.", "A shell's centre is the mean energy of the middle 80% of its filled states, over all its element's atoms, and its marks are the means around their 10% and 90% points. Its count includes its share of the bonds, so a formally empty shell has one too.", "Energies are from the valence-band top, and states are counted down to −17 eV. A shell may have gaps between its marks, so its centre is a mean and needn't be a level. Weight in a distant band can pull a mark far out, and the centre too.", "The shares of the highest filled and the lowest empty state are means over any states that are degenerate with them. Those within 0.3 eV can differ, since a flatter band nearby can outweigh that state.", "The rest of the states lies in shells that aren't named, such as most elements' outer s, or in no orbital, as between the atoms. Most metals' empty p shells aren't projected on, so their neighbours' counts and shares take in part of that weight.", "The empty d shell of Cs isn't projected on, so the other atoms' shares take in part of that weight.", "These states are calculated without spin–orbit coupling, which would split Br 4p, Cs 5p and Tl 6p.", "The remaining notes are on the crystal's structure and ground state.", "Without spin–orbit coupling, the gap in r²SCAN+rVV10 of a halide of Tl or Pb is typically about 10% too narrow."], "structure": {"cell": {"a": 5.415, "c": 17.155}, "sites": [["Cs", "2a", 0, 0, 0], ["Tl", "2a", 0, 0, 0.2827], ["Ge", "2a", 0, 0, 0.6473], ["Br", "2a", 0, 0, 0.4659], ["Br", "2a", 0, 0, 0.7988], ["Br", "4b", 0, 0.5, 0.1467]], "relaxed_in": "r²SCAN+rVV10", "starting_structure": "a calculated one from the Alexandria database"}, "values": {"filled_shells": {"Cs 5p": {"electrons_per_atom": 6.0, "centre_eV": -8.28, "lower_mark_eV": -8.4, "upper_mark_eV": -8.2}, "Tl 6s": {"electrons_per_atom": 2.0, "centre_eV": -5.14, "lower_mark_eV": -5.8, "upper_mark_eV": -2.2}, "Tl 6p": {"electrons_per_atom": 0.7, "centre_eV": null, "lower_mark_eV": null, "upper_mark_eV": -2.2}, "Ge 4s": {"electrons_per_atom": 1.9, "centre_eV": -7.04, "lower_mark_eV": -10.9, "upper_mark_eV": -1.2}, "Ge 4p": {"electrons_per_atom": 1.7, "centre_eV": null, "lower_mark_eV": null, "upper_mark_eV": -2.3}, "Br 4p": {"electrons_per_atom": 5.4, "centre_eV": -2.92, "lower_mark_eV": -5.1, "upper_mark_eV": -2.0}}, "shares_within_0.3_eV_of_the_valence_band_top_percent": {"Br 4p": 53, "Ge 4s": 32, "Ge 4p": 10, "Tl 6p": 1, "Tl 6s": 1, "the rest": 3}, "shares_within_0.3_eV_of_the_conduction_band_bottom_percent": {"Ge 4p": 79, "Br 4p": 6, "Tl 6p": 1, "Ge 4s": 1, "the rest": 13}, "shares_of_the_highest_filled_state_percent": {"Br 4p": 59, "Ge 4s": 36, "Ge 4p": 2, "Tl 6p": 1, "the rest": 1}, "shares_of_the_lowest_empty_state_percent": {"Ge 4p": 83, "Br 4p": 2, "Tl 6p": 2, "the rest": 13}}, "ground_state": {"method": "r²SCAN+rVV10", "program": "our DFT code", "energy_above_hull_meV_per_atom": 54, "magnetic_order": "none"}, "notes_on_the_results": {"notes": ["Part of Tl 6p lies far down, among the s bands, which pull its lower mark down to −15.5 eV, and can pull its centre too, which comes out at −4.99 eV, so neither is given as a value.", "Part of Ge 4p lies far down, among the s bands, which pull its lower mark down to −15.5 eV, and can pull its centre too, which comes out at −5.63 eV, so neither is given as a value.", "The highest energy at which Cs 5p holds most of the states is −8.13 eV, with no empty range between that and the next filled states."]}, "run_times": {"this_property": ["Our DFT code, r²SCAN+rVV10 single point with density of states (7 atoms, 5×5×5 k-mesh, 11×11×11 k-mesh for the density of states): 20 s on 16 vCPUs (Intel Xeon)."]}}